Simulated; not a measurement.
{"formula": "C22H14", "space_group": "P2_1", "property": "point defect", "of": {"defect": "P on C's site", "site": ["C", "2a", 0.3959, 0.4555, 0.585]}, "method": {"name": "HSE06 supercell at one k-point, with the atoms held where r²SCAN+rVV10 left them after a search in PBEsol, and corrected for its size", "program": "VASP 6.6.1, with our DFT code for the band gap and the permittivities, and pydefect 0.10.1 for the correction"}, "notes": ["Only the nearest neighbours are listed, so longer bonds may be left out.", "The remaining notes are on the crystal's structure and ground state.", "In a crystal of molecules, the gap in r²SCAN+rVV10 was typically 35 to 45% narrower than by G₀W₀ in our tests."], "caution": "Some of these results are doubtful; see the notes after them.", "values": {"host_band_gap_eV": 2.96, "stable_charges": [1, 0, -1], "transition_levels": [{"charges": "+1/0", "above_valence_band_eV": 0.66, "below_conduction_band_eV": 2.31}, {"charges": "0/-1", "above_valence_band_eV": 2.52, "below_conduction_band_eV": 0.45}]}, "structure": {"cell": {"a": 8.33, "b": 5.948, "c": 13.329, "beta": 89.36}, "sites": [["C", "2a", -0.0002, 0.0104, 0.1569], ["C", "2a", 0.0381, 1.0091, 0.2573], ["C", "2a", 0.0534, 0.8377, 0.0931], ["C", "2a", 0.1269, 1, 0.4712], ["C", "2a", 0.1291, 0.8336, 0.2991], ["C", "2a", 0.1419, 0.6631, 0.1317], ["C", "2a", 0.1702, 0.9957, 0.5698], ["C", "2a", 0.1718, 0.8265, 0.4039], ["C", "2a", 0.1796, 0.656, 0.2345], ["C", "2a", 0.2604, 0.6423, 0.4414], ["C", "2a", 0.2614, 0.817, 0.6099], ["C", "2a", 0.2682, 0.4741, 0.275], ["C", "2a", 0.2682, 0.9846, 0.783], ["C", "2a", 0.3064, 0.467, 0.374], ["C", "2a", 0.3051, 0.6372, 0.5454], ["C", "2a", 0.3082, 0.8129, 0.7141], ["C", "2a", 0.3156, 0.9729, 0.8818], ["C", "2a", 0.3959, 0.4555, 0.585], ["C", "2a", 0.3982, 0.6267, 0.7498], ["C", "2a", 0.4047, 0.7885, 0.9163], ["C", "2a", 0.4408, 0.4507, 0.6827], ["C", "2a", 0.4451, 0.6184, 0.8509], ["H", "2a", -0.0033, 0.1464, 0.3039], ["H", "2a", 0.025, 0.8423, 0.014], ["H", "2a", 0.0728, 0.6465, 0.8721], ["H", "2a", 0.0577, 0.1419, 0.4449], ["H", "2a", 0.1334, 0.1338, 0.6176], ["H", "2a", 0.1845, 0.5275, 0.0838], ["H", "2a", 0.199, 0.129, 0.7595], ["H", "2a", 0.2818, 0.1067, 0.9332], ["H", "2a", 0.3059, 0.3397, 0.2252], ["H", "2a", 0.3739, 0.3242, 0.4008], ["H", "2a", 0.4307, 0.3171, 0.5371], ["H", "2a", 0.4403, 0.7789, 0.9942], ["H", "2a", 0.4847, 0.975, 0.1249], ["H", "2a", 0.4904, 0.8101, 0.2889]], "relaxed_in": "r²SCAN+rVV10", "starting_structure": "a measured one from the Crystallography Open Database"}, "ground_state": {"method": "r²SCAN+rVV10", "program": "our DFT code", "energy_above_hull_meV_per_atom": 135, "magnetic_order": "none"}, "notes_on_the_results": {"notes": ["Charges from +1 to −1 were calculated, in a supercell of 144 atoms whose images lie 10.2 Å apart. There, at one mean-value k-point, away from Γ, VASP relaxed 13 defect structures with PBEsol, and then, with r²SCAN+rVV10, the best at each charge that the defect held. A relaxation stops, often at its first step in the second functional, once it is predicted to gain under 4 meV more in the first or 8 meV in the second, and that gain is counted. One that runs out of steps may have up to 50 meV left. The size correction (after Kumagai and Oba) uses a static permittivity of 2.8 to 4.9 by axis. Of three sites it is on the one that is lowest at a charge of +1, by 0.11 and 0.17 eV in PBEsol. Its other charges were started only there, and on another site its levels may differ. Of the 22 sites that C has, only three were calculated.", "VASP then ran HSE06 on three of the defect's structures and on the perfect cell, with the atoms held. Those are the states that were stable in r²SCAN or might become so, and the hybrid hasn't tested any other charge. The valence-band top is the perfect cell's highest level, moved by r²SCAN's step from its k-point to the true top, and the gap of 3.0 eV is HSE06's by our DFT code.", "As the Fermi level rises through the gap, the defect's charge goes from +1 to 0, then −1. (+1/0) lies 0.66 eV above the valence-band top and 2.31 eV below the conduction-band bottom. (0/−1) lies 2.52 eV above the valence-band top and 0.45 eV below the conduction-band bottom.", "Counting from the valence-band top, the study from r²SCAN+rVV10's energies, in the same gap, has (+1/0) at 0.59 eV; (0/−1) at 2.46 eV.", "At a charge of +1, it has 1 H at 1.40 Å and 1 C at 1.67 Å, where C had 1 H at 1.08 Å and 1 C at 1.36 Å, and lies 0.5 Å off the site. At a charge of 0, with one unpaired electron, it has 1 H at 1.41 Å, where C had 1 H at 1.08 Å, and lies 0.3 Å off the site, and one H atom has moved 1.4 Å off its site. At a charge of −1, it has 1 H at 1.44 Å and 1 C at 1.75 Å, where C had 1 H at 1.08 Å and 1 C at 1.36 Å, and lies 0.3 Å off the site, and one H atom has moved 1.6 Å off its site.", "HSE06 often makes so wide a gap too narrow, by a few tenths of an eV or, in the widest, by over 2 eV, so levels may lie further from one edge or both than is given, and one just inside the true gap may be missed."], "on_the_method": {"known_error": "Twenty donors' levels were 0.13 eV from measured ones on average, but the eight deeper than 0.1 eV were 0.3 off and the worst 1.2."}}, "run_times": {"this_property": ["Our DFT code, r²SCAN single point, 2 runs (72 atoms): 16 s (18 k-points) and 21 s (60 k-points) on 16 vCPUs.", "Our DFT code, r²SCAN single point with band energies, 4 runs (72 atoms): from 16 s (32 k-points, bands at 4 k-points) to 39 s (18 k-points, bands at 23 k-points) on 16 vCPUs, summing to 1.8 min.", "Our DFT code, HSE06 single point with band energies (72 atoms, 18 k-points, bands at 1 k-point): 5.2 min on 32 vCPUs (Intel Xeon).", "Our DFT code, r²SCAN DFPT Γ-point phonons, permittivity and Born charges with their ground state (72 atoms, 24 k-points, further k-points of its own for the field's response): 4.0 min on 16 vCPUs (AMD EPYC).", "pydefect, finite-size charge corrections, 14 runs: 2 to 4 s each on 4 vCPUs (AMD EPYC), summing to 35 s.", "Its runs, timed or not, include those on the perfect crystal, and the semilocal search for the defect's structures."]}}